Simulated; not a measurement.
{"formula": "La4Pd7Au", "space_group": "P-1", "property": "orbital make-up of the electronic states", "method": {"name": "r²SCAN, with Löwdin's projections of the states", "program": "our DFT code", "known_error": "In our tests on 61 crystals, our DFT code and VASP agreed within 0.05 eV on a centre and 1 point on a share nine times in ten, but another choice of orbitals often changes a share by 10 to 60% of itself, and typically moves a centre by 0.1 eV, or by 0.3 for an early metal's d and 0.7 for a metal's p."}, "notes": ["Our DFT code projects the states on free atoms' orbitals, made orthogonal by Löwdin's method, and our own script averages over energy, so counts and shares are approximate.", "A shell's centre is the mean energy of the middle 80% of its filled states, over all its element's atoms, and its marks are the means around their 10% and 90% points. Its count includes its share of the bonds, so a formally empty shell has one too.", "Energies are from the Fermi level, and states are counted down to −12 eV, or −17 for La 5d. A shell may have gaps between its marks, so its centre is a mean and needn't be a level. Weight in a distant band can pull a mark far out, and the centre too.", "Densities of states are of both spins, and are converged to about 5%, except beside narrow peaks and in dips. Those at the Fermi level are averaged over about 0.1 eV, so beside a steep edge they take in its tail.", "The rest of the states lies in shells that aren't named, such as most elements' outer s, or in no orbital, as between the atoms. Most metals' empty p shells aren't projected on, so their neighbours' counts and shares take in part of that weight.", "The d shell of La is wide enough to take in part of the neighbours' states, so its weight in the filled states and at the Fermi level can be too high.", "The f shell of La is empty in the free atom, so its count is mixed in from other states, and its weight in the filled states and at the Fermi level depends much on the projection.", "These states are calculated without spin–orbit coupling, which would split Au 5d."], "values": {"filled_shells": {"La 5d": {"electrons_per_atom": 2.0, "centre_eV": -2.63, "lower_mark_eV": -4.8, "upper_mark_eV": -0.3}, "La 4f": {"electrons_per_atom": 0.2, "centre_eV": -2.53, "lower_mark_eV": -4.3, "upper_mark_eV": -0.4}, "Pd 4d": {"electrons_per_atom": 9.3, "centre_eV": -3.08, "lower_mark_eV": -4.3, "upper_mark_eV": -1.8}, "Au 5d": {"electrons_per_atom": 9.6, "centre_eV": -5.11, "lower_mark_eV": -5.7, "upper_mark_eV": -2.8}}, "states_at_the_fermi_level_per_eV_per_atom": 0.44, "mean_states_per_eV_per_atom_in_ranges_from_the_fermi_level": {"−1.5 to 0 eV": 0.43, "−0.3 to 0 eV": 0.47, "0 to 0.3 eV": 0.47, "0 to 1.5 eV": 0.62}, "shares_at_the_fermi_level_percent": {"La 5d": 47, "Pd 4d": 20, "La 4f": 4, "Au 5d": 1, "the rest": 29}, "states_at_the_fermi_level_per_eV_per_atom_of_its_element": {"La 5d": 0.63, "La 4f": 0.048, "Pd 4d": 0.15, "Au 5d": 0.052}}, "structure": {"cell": {"a": 5.742, "b": 5.868, "c": 8.315, "alpha": 72.12, "beta": 87.43, "gamma": 77.63}, "sites": [["La", "2i", 0.1488, 0.4527, 0.7916], ["La", "2i", 0.2579, 0.8885, 0.3562], ["Pd", "1a", 0, 0, 0], ["Pd", "2i", 0.2692, 0.3233, 0.456], ["Pd", "2i", 0.3059, 0.8909, 0.7412], ["Pd", "2i", 0.3389, 0.5545, 0.1183], ["Au", "1d", 0.5, 0, 0]], "relaxed_in": "r²SCAN", "starting_structure": "a calculated one from the Alexandria database"}, "ground_state": {"method": "r²SCAN", "program": "our DFT code", "energy_above_hull_meV_per_atom": 83, "magnetic_order": "none"}, "notes_on_the_results": {"notes": ["Within 1.5 eV of the Fermi level the density of states, per eV and atom and averaged over about 0.1 eV, is highest (1.02) at the upper end of that range. Within 1.5 eV of the Fermi level it is lowest (0.34) at −0.90 eV."]}, "run_times": {"this_property": ["Our DFT code, r²SCAN single point with density of states (12 atoms, 245 k-points, 1,296-point k-mesh for the density of states): 93 s on 16 vCPUs (AMD EPYC)."]}}